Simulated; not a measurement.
{"formula": "Hf5Al", "space_group": "Cmmm", "property": "optical response and colour of a metal", "method": {"name": "r²SCAN", "program": "dft", "known_error": "In our tests on 21 metals, its reflectance near 633 nm missed the measured one by 4 percentage points in the median, but by 19 to 28 in copper, TiN and AuAl₂, and in an earlier test by 38 in VN."}, "notes": ["The spectrum is that of independent particles, without local fields or spin–orbit coupling. The free electrons' damping isn't calculated, but taken as 0.1 eV. The transitions between bands are smeared by 0.1 eV, and their lifetimes, which would smooth peaks and dips, are left out.", "A reflectance is a flat surface's at normal incidence, and the colour is that of its mirror reflection in daylight. They and ε are means over polarisations. The film is free-standing and has that mean ε, and the sunlight is AM1.5G. The sphere is far smaller than the wavelength, and a value for a range is a mean over photon energy.", "The lowest plasmon is taken as the first energy at which ε₁ rises through zero with an ε₂ under 2, or under 5 if that zero is sharp. The strongest peak of energy loss can lie far higher. Over 8 eV ε₁ often grazes zero, so the plasmon can be many eV wide, and another zero could have counted. Its energy hasn't been tested against measurement."], "values": {"unscreened_plasma_energy_of_free_electrons_eV": 3.24, "least_unscreened_plasma_energy_over_polarisations_eV": 3.11, "polarisation_of_plasmon_and_onset": "none, as they are those of the mean ε", "lowest_plasmon_eV": 17.13, "interband_onset_eV": null, "reflectance_percent": {"450 nm": 52, "550 nm": 54, "633 nm": 61, "650 nm": 61}, "permittivity_at_633_nm": {"ε1": -6.3, "ε2": 22}, "interband_ε2": {"0.5 eV": 70, "0.75 eV": 55, "1 eV": 47, "1.25 eV": 42, "1.5 eV": 32, "2 eV": 20, "3 eV": 14, "5 eV": 9.4}, "plasmonic_quality_−ε1/ε2_at_633_nm": 0.29, "colour_CIELAB": {"L*": 79, "a*": 4, "b*": 4, "C*": 5}, "sunlight_absorbed_by_an_opaque_piece_percent": 39, "daylight_through_a_10_nm_film_percent": 25, "width_of_hyperbolic_range_eV": 0.0, "absorption_of_a_small_sphere_in_water_um2_per_um3": {"400 to 700 nm": 16, "700 to 1350 nm": 4.1}, "mean_interband_ε2_from_800_to_2500_nm": 48}, "structure": {"cell": {"a": 4.38, "b": 13.224, "c": 4.352}, "sites": [["Hf", "2a", 0, 0, 0], ["Hf", "4i", 0, 0.3363, 0], ["Hf", "4j", 0, 0.1642, 0.5], ["Al", "2c", 0.5, 0, 0.5]], "relaxed_in": "r²SCAN", "starting_structure": "a calculated one from the Alexandria database"}, "ground_state": {"method": "r²SCAN", "program": "dft", "energy_above_hull_meV_per_atom": 43, "magnetic_order": "none"}, "notes_on_the_results": {"notes": ["The free electrons' plasma energy is 3.24 eV (3.3 along a, 3.1 along b and 3.3 along c). The mean ε₁ first rises through zero at 0.70 eV, but with an ε₂ of 60 that is too damped to count as a plasmon. The lowest zero that is sharp, or has little loss, is the plasmon at 17.13 eV.", "Up to 8 eV, the mean ε₂ of the transitions between bands has a local peak of 6.1 at 7.4 eV. It is already over 1 at 0.3 eV, the lowest energy that is looked at, so no onset is given. A clear window, in which it stays under 1 just above the plasmon, is looked for only where the plasmon lies under 5 eV.", "At 633 nm, depending on the polarisation, it reflects 63% along a, 62% along b and 58% along c, a contrast of 4 points by the unrounded values.", "The absorption of a small sphere of it in water has no strong, clear peak between 0.5 and 5 eV, but rises to 55 μm² per μm³ by 5 eV. The sphere's plasmon needs ε₁ near −3.5 and a small ε₂.", "From 0.57 eV to 1.30 eV, ε₁ is negative for one polarisation and positive for another, and that is the widest of several such stretches. But to count as hyperbolic it has to be larger in size than ε₂ in both, and no such range is 0.05 eV wide. Within that stretch it comes nearest at 1.12 eV, where ε is 0.90 + 47i along a, 4.3 + 44i along b and −6.1 + 44i along c."]}, "run_times": {"this_property": ["r²SCAN single point with independent-particle optics (6 atoms, 480 k-points, 240-point k-mesh for the optics, 130 bands, k·p interpolation between the k-points): 81 s on 4 vCPUs (AMD EPYC)."]}}